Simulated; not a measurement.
{"formula": "ZnCrO(AsO4)", "space_group": "Pnma", "property": "relaxed structure and formation energy", "method": {"name": "r²SCAN+U (U = 1 eV on Cr)", "program": "dft", "known_error": "On oxides and halides with a U in our tests, it missed measured formation enthalpies by 0.03 eV per atom and volumes by 1% on average. Its competing phases and elements may have used any of our builds. Put on one zero, their energies agreed within 0.13 meV per atom in nine of ten, but about one magnetic run in fifty ended in another state."}, "notes": ["The hull is built from a list of measured and predicted phases of these elements, in the same method. Most of those were relaxed by a learned potential and then loosely by DFT, which in a few left the potential's cell as it was.", "The energies of the metals with a U, and of O₂, F₂ and Cl₂, each have a shift that is fitted to measured formation enthalpies.", "A label such as O1 counts that element's sites, in the structure's order.", "The formation energy is relative to hcp Zn, Cr's fitted energy, black As (not its usual form) and O₂'s fitted energy.", "In our tests on oxides, the gap in r²SCAN with a U missed measured ones by 0.5 eV on average, and was about as often too wide as too narrow.", "r²SCAN+U can choose the wrong magnetic order, or give one to a crystal that really has none."], "caution": "Some of these results are doubtful; see the notes after them.", "structure": {"cell": {"a": 7.665, "b": 6.139, "c": 8.134}, "sites": [["Zn", "4c", 0.0257, 0.25, 0.3093], ["Cr", "4a", 0, 0, 0], ["As", "4c", 0.3486, 0.25, 0.8246], ["O", "4c", 0.0112, 0.25, 0.54], ["O", "4c", 0.1496, 0.25, 0.9181], ["O", "4c", 0.3899, 0.25, 0.3925], ["O", "8d", 0.142, 0.5224, 0.2072]], "relaxed_in": "r²SCAN+U (U = 1 eV on Cr)", "before_relaxation": {"source": "a calculated one from the Materials Project", "space_group": "P2_12_12_1", "cell": {"a": 6.192, "b": 7.941, "c": 8.327}, "sites": [["Zn", "4a", 0.0273, 0.2, 0.3119], ["Cr", "4a", 0.2456, 0.7518, 0.4991], ["As", "4a", 0.0105, 0.0948, 0.6784], ["O", "4a", 0.0019, 0.1351, 0.0971], ["O", "4a", 0.0041, 0.398, 0.9133], ["O", "4a", 0.0377, 0.244, 0.5315], ["O", "4a", 0.2264, 0.6265, 0.716], ["O", "4a", 0.238, 0.1029, 0.7976]]}}, "values": {"formation_energy_eV_per_atom": -1.778, "energy_above_hull_meV_per_atom": 63, "band_gap_eV": 1.95, "gap_is_direct": true, "least_direct_gap_eV": 1.95, "density_g_per_cm3": 4.73, "volume_Å3_per_atom": 11.96, "magnetic_order": "ferromagnetic", "kind_of_order_is_decided_in_this_method": false, "net_moment_μB_per_formula_unit": 3.0, "dimensions_of_bonding": 3, "is_polar": false, "nearest_neighbours_Å": {"As–O": 1.66, "Zn–O": 1.88, "Cr–O": 1.96}, "neighbours": {"Zn": "4 O (1 at 1.88, 1 at 1.94 and 2 at 2.07 Å) [ZnO₄, with angles of 84, 108, 115 and 144°]", "Cr": "6 O (2 at 1.96, 2 at 2.01 and 2 at 2.03 Å) [CrO₆ octahedron, angles 78 to 102°]", "As": "4 O (1 at 1.66, 2 at 1.69 and 1 at 1.70 Å) [AsO₄ tetrahedron]", "O1": "1 As at 1.66 Å and 1 Zn at 1.88 Å (As–O–Zn 135°)", "O2": "1 As at 1.70 Å and 2 Cr at 2.03 Å", "O3": "1 Zn at 1.94 Å and 2 Cr at 1.96 Å", "O4": "1 As at 1.69 Å, 1 Cr at 2.01 Å and 1 Zn at 2.07 Å"}, "shortest_distances_of_other_pairs_Å": {"Zn–Cr": 2.95, "Cr–Cr": 3.07, "Zn–Zn": 3.95}, "lowest_mixture_of_other_formulas": [{"formula": "Zn3(AsO4)2", "space_group": "P2_1/c", "share_of_atoms": 0.406, "formation_energy_eV_per_atom": -1.62, "structure_is_from": "the Materials Project"}, {"formula": "CrAsO4", "space_group": "Pbcn", "share_of_atoms": 0.375, "formation_energy_eV_per_atom": -1.836, "structure_is_from": "our own calculations"}, {"formula": "ZnCr2O4", "space_group": "Fd-3m", "share_of_atoms": 0.219, "formation_energy_eV_per_atom": -2.261, "structure_is_from": "the Materials Project"}], "energy_above_that_mixture_meV_per_atom": 63}, "notes_on_the_results": {"notes": ["DFT reaches this structure both by itself and after a learned potential has taken the relaxation's first steps. No distortion of lower symmetry was looked for, except any that an order of spins or orbitals brings, so the crystal may be unstable against one.", "Another state ties with parallel spins, which are shown by convention.", "The crystal's relaxation began in space group P2_12_12_1 with 32 atoms in the primitive cell, and ended within 0.03 Å of the higher symmetry of space group Pnma.", "Through its 4 O, Zn shares edges with 2 Cr, and corners with 3 As. Through its 6 O, Cr shares edges with 2 Zn and 2 Cr, and corners with 4 As. Through its 4 O, As shares corners with 3 Zn and 4 Cr.", "No other structure of this formula was found to lie lower.", "The magnetic order is undecided, since the lowest states are too close to rank with confidence.", "Occupations of the d shells' natural orbitals, out of 1 for each spin, with U = 1 eV on Cr: Cr, majority 0.98 × 3, 0.34, 0.25 and minority 0.26, 0.20, 0.10, 0.09, 0.07.", "The band gap is direct, at Γ. Both edges of the gap belong to the majority spin. The valence bands are as high at a point near k = (0, 0, 0.25), to within 0.01 eV. Here k is in the reciprocal axes of the conventional cell."]}, "run_times": {"relaxation_and_ground_state": ["The learned potential PET-OMat, first guess at the structure, which DFT may not use (32 atoms): 12 s on 4 vCPUs (Intel Xeon).", "r²SCAN+U single point, 5 runs (32 atoms): from 24 s (24 k-points, spin-polarised) to 51 s (32 k-points, spin-polarised, light settings) on 4 vCPUs, summing to 3.2 min.", "r²SCAN+U single point, 13 runs (spin-polarised): from 14 s (32 atoms, 24 k-points, light settings) to 46 s (64 atoms, 54 k-points) on 16 vCPUs (AMD EPYC), summing to 4.6 min.", "r²SCAN+U relaxation, 7 runs (spin-polarised): from 25 s (32 atoms, 24 k-points, 3 steps) to 1.7 min (64 atoms, 12 k-points, 8 steps) on 16 vCPUs (AMD EPYC), summing to 6.0 min.", "r²SCAN+U single point with band energies, 2 runs (32 atoms, 120 k-points, spin-polarised): 41 s (bands at 11 k-points) and 73 s (bands at 55 k-points) on 16 vCPUs (AMD EPYC).", "Together these used 3.5 vCPU-hours."]}}